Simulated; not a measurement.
{"formula": "CuTa2Te4", "space_group": "Pm", "property": "electric field gradients and quadrupole couplings", "method": {"name": "r²SCAN", "program": "dft", "known_error": "In our tests on 74 crystals, 83 quadrupole couplings of various elements lay typically 10% from the measured ones, and within 25% four times in five, though small ones can be far off."}, "notes": ["The gradients are for atoms at rest. Vzz is the tensor's principal value of largest size. A coupling is the size of eQVzz/h, for the isotope's tabulated quadrupole moment Q (Stone, IAEA, INDC(NDS)-0833, 2021). A site's number counts its element's sites in the structure's order.", "Spin–orbit coupling is left out, which can move the gradients at and beside Ta and Te. In our tests it moved some heavy elements' by next to nothing, and Bi's in Bi₂Se₃ by over half."], "caution": "Some of these results are doubtful; see the notes after them.", "values": {"sites": {"Cu": {"Vzz_1e21_V_per_m2": -1.42, "asymmetry": 0.24, "Vzz_axis": "at 16° to its shortest bond (to Te)", "isotope": "63Cu", "quadrupole_coupling_size_MHz": 7.57, "highest_NQR_line_MHz": 3.82}, "Ta1": {"Vzz_1e21_V_per_m2": 7.38, "asymmetry": 0.68, "isotope": "181Ta", "quadrupole_coupling_size_MHz": 565, "highest_NQR_line_MHz": 115}, "Ta2": {"Vzz_1e21_V_per_m2": 11.0, "asymmetry": 0.13, "isotope": "181Ta", "quadrupole_coupling_size_MHz": 840, "highest_NQR_line_MHz": 180}, "Te1": {"Vzz_1e21_V_per_m2": 2.67, "asymmetry": 0.97}, "Te2": {"Vzz_1e21_V_per_m2": -8.94, "asymmetry": 0.53}, "Te3": {"Vzz_1e21_V_per_m2": 7.73, "asymmetry": 0.53}, "Te4": {"Vzz_1e21_V_per_m2": 13.2, "asymmetry": 0.28}}}, "structure": {"cell": {"a": 6.704, "b": 3.689, "c": 7.346, "beta": 107.94}, "sites": [["Cu", "1a", 0, 0, 0], ["Ta", "1a", 0.2236, 0, 0.4233], ["Ta", "1b", 0.5843, 0.5, 0.4112], ["Te", "1a", 0.4044, 0, 0.1277], ["Te", "1a", 0.9002, 0, 0.6313], ["Te", "1b", 0.4144, 0.5, 0.7042], ["Te", "1b", 0.9055, 0.5, 0.2103]], "relaxed_in": "r²SCAN", "starting_structure": "a calculated one, made by putting other elements into a structure from the Materials Project or the Crystallography Open Database and relaxing it with the learned potential PET-OMat"}, "ground_state": {"method": "r²SCAN", "program": "dft", "energy_above_hull_meV_per_atom": 49, "magnetic_order": "none"}, "notes_on_the_results": {"notes": ["By Löwdin's projections, Cu's d orbitals hold 9.79 electrons, and dxy + dx²−y² − (dxz + dyz)/2 − dz² is +0.06, with z along the axis of Vzz. These counts move charge from anions to cations, so they compare only between sites with like neighbours, and to about 0.03 electron. A positive imbalance makes Vzz more positive, but uneven p orbitals, which aren't counted, often outweigh it.", "At Ta1, Ta2, Te1, Te2, Te3 and Te4, a coarser mesh of k-points may change the gradient by up to a quarter, or by 0.04 × 10²¹ V/m² where it is small.", "Where the asymmetry is near 1, Vzz's sign and axis say little."]}, "run_times": {"this_property": ["r²SCAN single point with electric field gradients, 2 runs (7 atoms): 29 s (1,120 k-points) and 49 s (2,310 k-points) on 16 vCPUs (AMD EPYC).", "r²SCAN single point (7 atoms, 490 k-points): 88 s on 4 vCPUs (Intel Xeon).", "Together these used 27 vCPU-minutes."]}}